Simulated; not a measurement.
{"formula": "Mg3FeRh4", "space_group": "Pmmm", "property": "altermagnetism and spin splitting", "method": {"name": "r²SCAN", "program": "dft", "known_error": "Its classing of a given order agreed with a second analysis for all 137 antiferromagnets in our tests, so it is as sure as the calculated order and structure."}, "notes": ["In the calculated order, spins are parallel out to 7.50 Å, and opposed in half of the Fe–Fe pairs at 8.66 Å and in 2/5 at 9.18 Å. The real crystal's pattern can be another.", "The remaining notes are on the crystal's structure and ground state.", "r²SCAN puts the magnetic metals Cr, Fe and Co too low in energy beside many of their compounds, so one that has been made can seem unstable, most of all where that element is among its competing phases.", "r²SCAN can give a metal moments that are too large, or that the real one lacks, and can choose the wrong order."], "values": {"is_altermagnet": false, "largest_spin_moment_within_a_sphere_μB": 3.43}, "structure": {"cell": {"a": 3.059, "b": 4.332, "c": 8.66}, "sites": [["Mg", "1a", 0, 0, 0], ["Mg", "2r", 0, 0.5, 0.2503], ["Fe", "1c", 0, 0, 0.5], ["Rh", "1f", 0.5, 0.5, 0], ["Rh", "1h", 0.5, 0.5, 0.5], ["Rh", "2s", 0.5, 0, 0.2637]], "relaxed_in": "r²SCAN", "starting_structure": "a calculated one from the Alexandria database"}, "ground_state": {"method": "r²SCAN", "program": "dft", "energy_above_hull_meV_per_atom": 6, "magnetic_order": "antiferromagnetic"}, "notes_on_the_results": {"notes": ["It isn't an altermagnet, since a translation takes one spin's atoms to the other's, which makes the two spins' bands the same at every k-point. None of the orders that were searched is one."]}}